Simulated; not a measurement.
{"property": "core-level binding energies and their shifts (XPS)", "surface": "bare NiSi(010), in the setting Pnma, whose b is the shortest axis", "species": "InCl3 (indium trichloride), adsorbed whole. 2 of its Cl are each bonded to 1 Si of the surface; 1 of its Cl is bonded to 1 Ni of the surface; its In is bonded to 1 Si of the surface.", "structure_from": "r²SCAN+rVV10 in our DFT code relaxed it, after a search with a learned potential. It's the lowest structure found in which the adsorbate stays whole, but the search also met a lower product of a reaction. In that functional it lies at -3.61 eV from the clean slab and the free adsorbate.", "series": ["Core levels after adsorption of the compounds MCl3 on bare NiSi(010), in the setting Pnma, whose b is the shortest axis, changing the central atom M", "Core levels after adsorption of InCl3 on bare silicides and aluminides, changing the compound"], "slab": "The slab was cut from the bulk crystal, with 5 atomic layers. The lowest 2 are held at the bulk's places. Here its cell has 40 Ni, 40 Si, In and 3 Cl in all, on 1.13 nm², which makes 0.89 of the added species per nm². This five-layer slab takes a (1×2) distortion of up to 0.5 Å, which is calculated and not a measured one, and an adsorbate can change it. The clean face is metastable, as a rearranged form of a slab of 80 atoms lies about 0.1 eV lower in r²SCAN+rVV10.", "definition": "A binding energy is the energy that takes one electron out of that atom's core shell, with the other electrons relaxed and the nuclei held, as in the main line of an X-ray photoelectron spectrum (XPS). It counts from the Fermi level. For a shift from a gas, the clean face's work function is added. A shift is this line less the other, so that a positive one is a higher binding energy. Its initial-state part is the change in the depth of the shell's Kohn–Sham level without a hole, and its final-state part is the rest, which is negative where the hole is better screened. Satellites, multiplets and vibrations are left out.", "method": "Plane-wave PAW DFT in VASP 6.6.1, in r²SCAN, RPBE and PBEsol, all on that one structure, with a cutoff of 450 eV, real-space projectors, Gaussian smearing of 0.15 eV, a shifted 3×3 mesh, and the Coulomb kernel cut off across the vacuum. The PAW files are Ni, Si_GW, In_d and Cl_GW. Each energy is the difference of two self-consistent total energies, with and without the hole (ΔSCF). The hole is spherical and has no spin, and the rest of the core is frozen. The runs have no spin. The electron goes to the Fermi level. Our own classical correction, for a charge and its mirror image with the calculated dipole, takes out the repulsion of the hole's periodic images. Charges are Bader's, from critic2, and count the hole's own. They're only a rough guide to a shift, since a hole makes its atom's basin swell, and the border between two atoms of one element moves easily. So a species' gain of Bader electrons overstates what the hole draws from the slab, most of all where its atom is bonded to the surface. A bond here is a distance within about 0.4 Å of the sum of two covalent radii.", "scale": "The calculation gives only differences, so each functional is made to match one measured line of each element, which no shift depends on: In 3d5/2 at 443.9 eV from the Fermi level in indium (as given by the X-Ray Data Booklet); Cl 2p3/2 at 207.39 eV in HCl gas (as given by Beach, 1985); Ni 2p3/2 at 852.8 eV from the Fermi level in NiAl (as given by Hsu et al., 1988); Si 2p3/2 at 107.1 eV in SiH4 gas (our estimate from the 107.3 eV that Ozaki et al., 2016 give for Si 2p, which we take for the doublet's centre).", "known_errors": "Our lab check was on faces of metals, clean and with atoms or small molecules. r²SCAN missed 19 measured shifts of the substrate's own top atoms by 0.07 eV on average, or 20% of their mean size (RPBE by 0.06 eV and PBEsol by 0.06 eV), and by 0.1 at most, and had the right sign in 15 of the 15 of 0.2 eV or more. It missed 34 binding energies by 0.20 eV on average, or 0.05% (RPBE by 0.26 eV and PBEsol by 0.27 eV), and by 0.7 at most. In a change of those from one species or surface to another it missed by 0.29 eV, or 23% of the changes' mean size. That met our own marks. It had no case like this one, with such a species on this sort of substrate, so these values' errors may be larger. The scale of In and Ni is set in a metallic crystal, and carries over to other materials less well. On such scales r²SCAN's binding energies of gases were off from measurements by -0.1 to +0.1 eV for Sn, -1.2 to -0.3 eV for Ti, -1.1 to -0.3 eV for Cr, +0.3 to +0.4 eV for Fe and +0.2 to +0.9 eV for Co (at most 0.3%), and no other element was tested. A distance between such a line and another element's has that error too, and shifts between like compounds should be surer. On the molecules by which we chose the PAW files, r²SCAN's shifts differed on average from those of all-electron PySCF, whose whole core relaxes, by 0.04 eV for In (2%; 3 molecules; 0.08 eV in the final-state part alone), 0.09 eV for Cl (3%; 7 molecules; 0.03 eV in the final-state part alone), 0.08 eV for Ni (8%; 3 molecules; 0.23 eV in the final-state part alone) and 0.18 eV for Si (7%; 6 molecules; 0.11 eV in the final-state part alone). In tests on Al, Cu or Ru, a line moved by 0.02 eV on average and 0.07 at most with the holes twice as far apart, at the same coverage (6 holes, in PBEsol); by 0.01 eV on average and 0.02 at most with a finer k-mesh (6 holes, in PBEsol); by 0.04 eV on average and 0.14 at most with a cutoff of 600 eV and exact projectors (6 holes, in r²SCAN). At the top of a tall species the holes' distance moved one by 0.11 eV. No thicker slab of a metal was tested. No shift of a surface species from a free molecule was checked against measurements, and such a one also has the error of the face's vacuum level. The lines are for this coverage, and include the field of the species in the other cells. In three PBEsol tests outside metals, a quarter of the coverage moved a line by 0.14 to 0.37 eV, or 14 to 27% of the species' change to the vacuum level. A line also depends on its structure: bonds 0.02 Å shorter moved one molecule's Hf 4f by 0.22 eV.", "doubts_on_the_structure": ["It counts as whole, but has 2 In–Cl bonds stretched by over 18%, and so has gone part of the way to a reaction."], "substrate": {"about": "Its own lines are of a hole in a supercell of 96 atoms of the bulk crystal, at the slab's calculated lattice. The scales' crystals have lattices of their own, so even a pure metal's line can differ a little from the one that sets its scale.", "binding_energy_eV": {"Ni 2p3/2": {"r²SCAN": 853.74, "RPBE": 853.68, "PBEsol": 853.66}, "Si 2p3/2": {"r²SCAN": 99.57, "RPBE": 99.68, "PBEsol": 99.77}}, "clean_face's_work_function_eV": {"r²SCAN": 4.72, "RPBE": 4.54, "PBEsol": 4.73}, "work_function_with_the_species_in_r²SCAN_eV": 4.68}, "lines": [{"line": "In 3d5/2", "atom": "In1", "which_is": "In in InCl3, bonded to Cl, and to Si of the surface", "atoms_like_it_with_itself": 1, "bond_lengths_ang": {"Cl": [2.48], "surface Si": [2.65]}, "height_over_the_clean_face's_outermost_heavy_atom_ang": 2.0, "binding_energy_eV": {"r²SCAN": 444.42, "RPBE": 444.33, "PBEsol": 444.34}, "shifts": [{"from": "free InCl3's In bonded to 3 Cl", "eV": {"r²SCAN": -4.15, "RPBE": -4.18, "PBEsol": -4.09}, "initial-state_part_in_r²SCAN_eV": -0.95, "final-state_part_in_r²SCAN_eV": -3.2}], "in_r²SCAN": {"bader_charge_without_and_with_the_hole_e": [0.82, 0.98], "species'_gain_of_bader_electrons_with_the_hole": 0.84, "correction_for_the_hole's_images_already_included_eV": 0.0}}, {"line": "Cl 2p3/2", "atom": "Cl2", "which_is": "Cl in InCl3, bonded to Si of the surface", "atoms_like_it_with_itself": 2, "bond_lengths_ang": {"surface Si": [2.16]}, "height_over_the_clean_face's_outermost_heavy_atom_ang": 2.1, "binding_energy_eV": {"r²SCAN": 198.92, "RPBE": 198.89, "PBEsol": 198.91}, "shifts": [{"from": "free InCl3's Cl bonded to In", "eV": {"r²SCAN": -2.29, "RPBE": -2.4, "PBEsol": -2.32}, "initial-state_part_in_r²SCAN_eV": 0.22, "final-state_part_in_r²SCAN_eV": -2.51}], "in_r²SCAN": {"bader_charge_without_and_with_the_hole_e": [-0.75, -0.1], "species'_gain_of_bader_electrons_with_the_hole": 0.5, "correction_for_the_hole's_images_already_included_eV": -0.01}}, {"line": "Cl 2p3/2", "atom": "Cl3", "which_is": "Cl in InCl3, bonded to In, and to Ni of the surface", "atoms_like_it_with_itself": 1, "bond_lengths_ang": {"In": [2.48], "surface Ni": [2.34]}, "height_over_the_clean_face's_outermost_heavy_atom_ang": 2.5, "binding_energy_eV": {"r²SCAN": 198.26, "RPBE": 198.26, "PBEsol": 198.29}, "shifts": [{"from": "free InCl3's Cl bonded to In", "eV": {"r²SCAN": -2.95, "RPBE": -3.04, "PBEsol": -2.94}, "initial-state_part_in_r²SCAN_eV": -0.23, "final-state_part_in_r²SCAN_eV": -2.72}], "in_r²SCAN": {"bader_charge_without_and_with_the_hole_e": [-0.57, -0.02], "species'_gain_of_bader_electrons_with_the_hole": 0.62, "correction_for_the_hole's_images_already_included_eV": -0.01}}, {"line": "Ni 2p3/2", "atom": "Ni4", "which_is": "surface Ni bonded to 4 Si, and to Cl of the species", "atoms_like_it_with_itself": 1, "bond_lengths_ang": {"Si": [2.25, 2.3, 2.32, 2.37], "species Cl": [2.34]}, "height_over_the_clean_face's_outermost_heavy_atom_ang": 0.2, "binding_energy_eV": {"r²SCAN": 852.91, "RPBE": 852.87, "PBEsol": 852.88}, "shifts": [{"from": "the substrate's own line", "eV": {"r²SCAN": -0.83, "RPBE": -0.81, "PBEsol": -0.79}, "initial-state_part_in_r²SCAN_eV": -0.79, "final-state_part_in_r²SCAN_eV": -0.04}], "in_r²SCAN": {"bader_charge_without_and_with_the_hole_e": [-0.31, 0.04], "correction_for_the_hole's_images_already_included_eV": 0.0}}, {"line": "Si 2p3/2", "atom": "Si5", "which_is": "surface Si bonded to 4 Ni and Si, and to In of the species", "atoms_like_it_with_itself": 1, "bond_lengths_ang": {"Ni": [2.23, 2.35, 2.4, 2.4], "Si": [2.45], "species In": [2.65]}, "height_over_the_clean_face's_outermost_heavy_atom_ang": 0.0, "binding_energy_eV": {"r²SCAN": 99.36, "RPBE": 99.44, "PBEsol": 99.58}, "shifts": [{"from": "the substrate's own line", "eV": {"r²SCAN": -0.2, "RPBE": -0.23, "PBEsol": -0.19}, "initial-state_part_in_r²SCAN_eV": -0.09, "final-state_part_in_r²SCAN_eV": -0.11}], "in_r²SCAN": {"bader_charge_without_and_with_the_hole_e": [0.23, -0.54], "correction_for_the_hole's_images_already_included_eV": 0.0}}, {"line": "Si 2p3/2", "atom": "Si6", "which_is": "surface Si bonded to 4 Ni and Si, and to Cl of the species", "atoms_like_it_with_itself": 2, "bond_lengths_ang": {"Ni": [2.25, 2.35, 2.4, 2.42], "Si": [2.51], "species Cl": [2.16]}, "height_over_the_clean_face's_outermost_heavy_atom_ang": 0.0, "binding_energy_eV": {"r²SCAN": 99.9, "RPBE": 99.95, "PBEsol": 100.06}, "shifts": [{"from": "the substrate's own line", "eV": {"r²SCAN": 0.33, "RPBE": 0.28, "PBEsol": 0.29}, "initial-state_part_in_r²SCAN_eV": 0.25, "final-state_part_in_r²SCAN_eV": 0.08}], "in_r²SCAN": {"bader_charge_without_and_with_the_hole_e": [0.79, 0.03], "range_of_the_like_atoms'_initial-state_shifts_from_this_one_eV": [0.0, 0.09], "correction_for_the_hole's_images_already_included_eV": 0.0}}], "agreement_of_the_functionals": {"shifts_whose_sign_they_agree_on": 6, "shifts_whose_sign_they_disagree_on": 0, "their_mean_span": "0.07 eV, or 4% of the shifts' mean size"}, "clean_face's_top_atoms'_binding_energies_in_r²SCAN_eV": ["Si bonded to 4 Ni and Si, 0.0 Å deep: 98.99", "Ni bonded to 4 Si, 0.0 Å deep: 852.90", "Si bonded to 5 Ni, 0.0 Å deep: 99.49", "Ni bonded to 5 Si, 0.1 Å deep: 852.82", "Ni bonded to 6 Si, 1.4 Å deep: 853.49", "Si bonded to 6 Ni and Si, 1.7 Å deep: 99.35", "Ni bonded to 6 Si, 2.0 Å deep: 853.55"], "structure": {"about": "In Å, with z along the outward normal. The atoms with lines are numbered, and the rest of the species and the slab's nearest atoms follow.", "cell_ang": [[10.179, 0.0, 0.0], [0.0, 11.095, 0.0], [0.0, 0.0, 20.0]], "atoms": ["In1 0.00 0.00 0.00", "Cl2 -2.87 -0.40 0.10", "Cl3 0.06 -2.42 0.52", "Ni4 0.45 -2.59 -1.78", "Si5 -0.44 1.72 -1.96", "Si6 -3.00 -1.07 -1.94", "Cl 2.83 -0.37 0.01", "Si 2.22 -1.13 -1.93", "Ni -2.12 3.18 -1.96", "Si 1.36 -3.47 -3.64", "Ni -4.66 -2.58 -2.02", "Si -1.00 -1.68 -3.34", "Ni -4.53 0.00 -3.36", "Ni 0.46 3.89 -2.12", "Si -0.32 -4.82 -2.10", "Ni -1.97 0.55 -3.38", "Ni 0.57 -0.01 -3.30", "Ni -2.10 -3.31 -2.13", "Si 1.49 2.20 -3.40", "Ni 3.04 -3.31 -2.16", "Si -1.14 4.07 -3.72", "Si -3.68 -3.51 -3.73", "Si -0.37 1.07 -5.17", "Si -2.91 -0.53 -5.19", "Si -3.53 2.22 -3.42", "Si -5.51 1.70 -2.09", "Ni 0.47 -2.03 -5.23", "Si -6.13 -1.64 -3.43", "Ni 3.10 0.57 -3.43"]}, "run_times": ["the ground state of a slab in VASP, in PBEsol and then RPBE and then r²SCAN (84 atoms): 1,951 s on 16 vCPUs (Intel Xeon).", "a core hole of a slab in VASP, in PBEsol and then RPBE and then r²SCAN, 6 runs (84 atoms): 1,289 to 2,352 s each on 16 vCPUs (AMD EPYC, Intel Xeon)."]}